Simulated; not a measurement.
{"formula": "Ba2AlSn2", "space_group": "C2/m", "property": "Bader charges", "method": {"name": "r²SCAN, with Bader's analysis of the density", "program": "our DFT code", "known_error": "In our tests on over 100 crystals, our DFT code's and VASP's mean charges of an element differed by 0.01 e in the median, and by about 0.3 e at most, in perchlorates, where our DFT code's match a calculation with all the electrons."}, "notes": ["Sites are numbered by element in the order of the structure's list, and are given only where an element's atoms differ by 0.05 e or more.", "A Bader charge is not an oxidation state: in a salt it's usually smaller, and in an alloy it also counts how the atoms share the space.", "Our own script averages the atoms' charges, and gives any maximum of the density on a bond between two like atoms of a non-metal or metalloid to those atoms.", "Electrons between the atoms, as in an electride, count as an atom's unless the density has a maximum there.", "The values leave out spin–orbit coupling."], "values": {"mean_charges_e": {"Ba": 1.22, "Al": 0.74, "Sn": -1.59}, "charges_of_unlike_sites_e": {"Sn1": -1.5, "Sn2": -1.68}, "mean_basin_volumes_Å3": {"Ba": 31.7, "Al": 20.9, "Sn": 48.2}}, "structure": {"cell": {"a": 13.147, "b": 4.63, "c": 12.56, "beta": 108.87}, "sites": [["Ba", "4i", 0.0888, 0, 0.4065], ["Ba", "4i", 0.3058, 0, 0.8609], ["Al", "4i", 0.4193, 0, 0.1827], ["Sn", "4i", 0.0385, 0, 0.9045], ["Sn", "4i", 0.3502, 0, 0.3571]], "relaxed_in": "r²SCAN", "starting_structure": "a calculated one from the Alexandria database"}, "ground_state": {"method": "r²SCAN", "program": "our DFT code", "energy_above_hull_meV_per_atom": 64, "magnetic_order": "none"}, "run_times": {"this_property": ["Our DFT code, r²SCAN single point with Bader charges (10 atoms, 288 k-points): 37 s on 16 vCPUs (Intel Xeon)."]}}